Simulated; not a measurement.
{"formula": "YMoRu", "space_group": "Imma", "property": "relaxed structure and formation energy", "method": {"name": "r²SCAN", "program": "dft", "known_error": "On alloys and other crystals with few anions or none in our tests, it missed measured formation enthalpies by 0.05 eV per atom and volumes by 1.5% on average. Its competing phases and elements may have used any of our builds. Put on one zero, their energies agreed within 0.13 meV per atom in nine of ten, but about one magnetic run in fifty ended in another state."}, "notes": ["A learned potential took the relaxation's first steps, and DFT finished it. No distortion of lower symmetry was looked for, except any that an order of spins or orbitals brings, so the crystal may be unstable against one.", "The hull is built from a list of measured and predicted phases of these elements, in the same method. Most of those were relaxed by a learned potential and then loosely by DFT, which in a few left the potential's cell as it was.", "In our tests the cohesive energies of 22 transition metals missed by 0.4 eV per atom on average, and a compound carries its elements' errors in proportion.", "The states at the Fermi level are averaged over about 0.1 eV.", "The formation energy is relative to hcp Y (ferromagnetic in r²SCAN, unlike the real metal; the moments lower that metal by about 40 meV per Y atom), bcc Mo and hcp Ru.", "Our list of phases has no other structure of this formula, so none was compared."], "values": {"formation_energy_eV_per_atom": -0.148, "energy_above_hull_meV_per_atom": 78, "cohesive_energy_eV_per_atom": 5.5, "band_gap_eV": 0.0, "states_at_fermi_level_per_eV_per_atom": 0.87, "unenhanced_sommerfeld_coefficient_mJ_per_K2_per_mol_of_atoms": 2.05, "density_g_per_cm3": 8.49, "volume_Å3_per_atom": 18.65, "magnetic_order": "none", "dimensions_of_bonding": 3, "is_polar": false, "nearest_neighbours_Å": {"Mo–Mo": 2.6, "Mo–Ru": 2.69, "Y–Mo": 3.09}, "neighbours": {"Y": "6 Mo (2 at 3.09 and 4 at 3.30 Å), 6 Ru (4 at 3.12 and 2 at 3.13 Å) and 4 Y (2 at 3.18 and 2 at 3.46 Å)", "Mo": "2 Mo at 2.60 Å, 4 Ru at 2.69 Å and 6 Y (2 at 3.09 and 4 at 3.30 Å) [icosahedron]", "Ru": "4 Mo at 2.69 Å, 2 Ru at 2.89 Å and 6 Y (4 at 3.12 and 2 at 3.13 Å) [icosahedron]"}, "lowest_mixture_of_other_formulas": [{"formula": "Y2MoRu3", "space_group": "R-3m", "share_of_atoms": 0.533, "formation_energy_eV_per_atom": -0.288, "structure_is_from": "Alexandria"}, {"formula": "Mo", "share_of_atoms": 0.244}, {"formula": "Y7Ru3", "space_group": "Pnma", "share_of_atoms": 0.222, "formation_energy_eV_per_atom": -0.326, "structure_is_by_analogy": true}], "energy_above_that_mixture_meV_per_atom": 78}, "structure": {"cell": {"a": 5.204, "b": 5.785, "c": 7.433}, "sites": [["Y", "4e", 0, 0.25, 0.6272], ["Mo", "4c", 0.25, 0.25, 0.25], ["Ru", "4a", 0, 0, 0]], "relaxed_in": "r²SCAN", "before_relaxation": {"source": "a calculated one from the Alexandria database", "space_group": "Imma", "cell": {"a": 5.262, "b": 5.764, "c": 7.489}, "sites": [["Y", "4e", 0, 0.25, 0.6276], ["Mo", "4c", 0.25, 0.25, 0.25], ["Ru", "4a", 0, 0, 0]]}}, "notes_on_the_results": {"notes": ["No lower state came from starting with parallel or opposed spins."]}, "run_times": {"relaxation_and_ground_state": ["The learned potential PET-MAD, first guess at the structure, which DFT may not use (6 atoms): 14 s on 4 vCPUs (AMD EPYC).", "r²SCAN single point, 10 runs: from 5 s (6 atoms, 288 k-points, light settings) to 23 s (12 atoms, 144 k-points, spin-polarised, light settings) on 4 vCPUs (AMD EPYC), summing to 2.2 min.", "r²SCAN single point, 2 runs (12 atoms, spin-polarised, light settings): 13 s (144 k-points) and 20 s (192 k-points) on 16 vCPUs (AMD EPYC).", "r²SCAN relaxation (6 atoms, 7×7×7 k-mesh, 6 steps): 15 s on 4 vCPUs (AMD EPYC).", "r²SCAN relaxation (6 atoms, 800 k-points, 5 steps): 11 s on 16 vCPUs (AMD EPYC).", "r²SCAN single point with band energies (6 atoms, 400 k-points, bands at 286 k-points): 9 s on 16 vCPUs (AMD EPYC).", "Together these used 25 vCPU-minutes."]}}